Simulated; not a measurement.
{"formula": "TiMnFeGa", "space_group": "F-43m", "property": "orbital make-up of the electronic states", "method": {"name": "r²SCAN, with Löwdin's projections of the states", "program": "our DFT code", "known_error": "In our tests on 61 crystals, our DFT code and VASP agreed within 0.05 eV on a centre and 1 point on a share nine times in ten, but another choice of orbitals often changes a share by 10 to 60% of itself, and typically moves a centre by 0.1 eV, or by 0.3 for an early metal's d and 0.7 for a metal's p."}, "notes": ["Our DFT code projects the states on free atoms' orbitals, made orthogonal by Löwdin's method, and our own script averages over energy, so counts and shares are approximate.", "A shell's centre is the mean energy of the middle 80% of its filled states, over all its element's atoms, and its marks are the means around their 10% and 90% points. Its count includes its share of the bonds, so a formally empty shell has one too.", "Energies are from the Fermi level, and states are counted down to −12 eV, or −17 for Ti 3d, Ga 4s and Ga 4p. A shell may have gaps between its marks, so its centre is a mean and needn't be a level. Weight in a distant band can pull a mark far out, and the centre too.", "Densities of states are of both spins, and are converged to about 5%, except beside narrow peaks and in dips. Those at the Fermi level are averaged over about 0.1 eV, so beside a steep edge they take in its tail.", "The rest of the states lies in shells that aren't named, such as most elements' outer s, or in no orbital, as between the atoms. Most metals' empty p shells aren't projected on, so their neighbours' counts and shares take in part of that weight.", "The remaining notes are on the crystal's structure and ground state.", "r²SCAN puts the magnetic metals Cr, Fe and Co too low in energy beside many of their compounds, so one that has been made can seem unstable, most of all where that element is among its competing phases.", "r²SCAN can give a metal moments that are too large, or that the real one lacks, and can choose the wrong order."], "structure": {"cell": {"a": 6.027}, "sites": [["Ti", "4a", 0, 0, 0], ["Mn", "4c", 0.25, 0.25, 0.25], ["Fe", "4d", 0.75, 0.75, 0.75], ["Ga", "4b", 0.5, 0.5, 0.5]], "relaxed_in": "r²SCAN", "starting_structure": "a calculated one from the Open Quantum Materials Database"}, "values": {"filled_shells": {"Ti 3d": {"electrons_per_atom": 3.0, "centre_eV": -1.76, "lower_mark_eV": -4.4, "upper_mark_eV": -0.5}, "Mn 3d": {"electrons_per_atom": 5.7, "centre_eV": -2.7, "lower_mark_eV": -4.1, "upper_mark_eV": -0.9}, "Fe 3d": {"electrons_per_atom": 6.8, "centre_eV": -2.34, "lower_mark_eV": -3.9, "upper_mark_eV": -0.6}, "Ga 4s": {"electrons_per_atom": 1.2, "centre_eV": -7.44, "lower_mark_eV": -8.8, "upper_mark_eV": -3.5}, "Ga 4p": {"electrons_per_atom": 2.9, "centre_eV": -3.22, "lower_mark_eV": -5.3, "upper_mark_eV": -0.8}}, "states_at_the_fermi_level_per_eV_per_atom": 0.51, "mean_states_per_eV_per_atom_in_ranges_from_the_fermi_level": {"−1.5 to 0 eV": 0.92, "−0.3 to 0 eV": 0.67, "0 to 0.3 eV": 0.35, "0 to 1.5 eV": 0.67}, "shares_at_the_fermi_level_percent": {"Fe 3d": 40, "Ti 3d": 19, "Mn 3d": 17, "Ga 4p": 13, "Ga 4s": 1, "the rest": 9}, "states_at_the_fermi_level_per_eV_per_atom_of_its_element": {"Ti 3d": 0.4, "Mn 3d": 0.34, "Fe 3d": 0.83, "Ga 4s": 0.029, "Ga 4p": 0.28}}, "ground_state": {"method": "r²SCAN", "program": "our DFT code", "energy_above_hull_meV_per_atom": 37, "magnetic_order": "ferrimagnetic"}, "notes_on_the_results": {"notes": ["Within 1.5 eV of the Fermi level the density of states, per eV and atom and averaged over about 0.1 eV, is highest (1.34) at −1.10 eV. It stays above half of that from −1.33 to −0.18 eV. Within 1.5 eV of the Fermi level it is lowest (0.29) at +0.20 eV."]}, "run_times": {"this_property": ["Our DFT code, r²SCAN single point with density of states (4 atoms, 10×10×10 k-mesh, 19×19×19 k-mesh for the density of states, spin-polarised): 30 s on 4 vCPUs (AMD EPYC)."]}}